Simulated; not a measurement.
{"formula": "BaMn2N3", "space_group": "Cmcm", "property": "magnetic moments under pressure", "method": {"name": "r²SCAN, from cells of slightly less and more volume with the shape and atoms relaxed, at 0 K", "program": "dft", "known_error": "In our tests of r²SCAN on three strongly magnetic metals, the net moment's fall with pressure was within 12% of the measured one in two of them, but three times too small in YFe₂, and in 29 crystals whose d ln m/d ln V was 1 or more, another meta-GGA found no magnetic order in half, and typically differed by a factor of two in the rest."}, "notes": ["r²SCAN can give V, Cr or Mn moments that are too large, or that the real metal lacks, and may then make it far too soft. In one test, on ten metals in which a third or more of the atoms were of those elements and had at least 1 μB, three bulk moduli were 24 to 43% below the measured ones, and the rest within 18%.", "The remaining notes are on the crystal's structure and ground state.", "r²SCAN can give a metal moments that are too large, or that the real one lacks, and can choose the wrong order."], "caution": "The crystal's structure or ground state is in some doubt; see the notes after the results.", "structure": {"cell": {"a": 7.893, "b": 9.833, "c": 4.809}, "sites": [["Ba", "4c", 0, 0.1827, 0.25], ["Mn", "8e", 0.3383, 0, 0], ["N", "4c", 0, 0.5793, 0.25], ["N", "8g", 0.2176, 0.9064, 0.25]], "relaxed_in": "r²SCAN", "starting_structure": "a calculated one from the Alexandria database"}, "values": {"log_moment_slope_with_log_volume": 1.28, "hydrostatic_bulk_modulus_GPa": 57.4}, "ground_state": {"method": "r²SCAN", "program": "dft", "energy_above_hull_meV_per_atom": 144, "magnetic_order": "ferrimagnetic", "kind_of_order_is_decided_in_this_method": false}, "notes_on_the_results": {"notes": ["With 2% less and more volume (steps of 0.02 in ln V), and the shape and atoms relaxed, in the same magnetic order, the pressure changes by +1.20 and −1.09 GPa, which is a bulk modulus of 57.4 GPa. Each 1% of volume changes a by 0.31%, b by 0.47% and c by 0.22%.", "The integral of the spin density's size, which is 0.77 μB per atom, changes by −2.59% when squeezed and by +2.52% when stretched, so d ln m/d ln V is 1.28. The net moment changes by +0.009 and −0.006 μB per formula unit.", "The remaining notes are on the crystal's structure and ground state.", "The magnetic order is undecided, since the lowest states are too close to rank with confidence.", "In its magnetic order, a distortion shifts atoms by up to 0.02 Å, which is averaged out in the structure that is given.", "Without a U, r²SCAN may turn an insulating nitride with moments into a metal: in our tests HSE06 opened a gap of over 0.3 eV in 12 of 40 such metals."]}, "run_times": {"this_property": ["r²SCAN relaxation in a fixed cell, 6 runs (12 atoms, 480 k-points, spin-polarised): from 31 s (4 steps) to 2.5 min (5 steps) on 16 vCPUs, summing to 6.4 min."]}}